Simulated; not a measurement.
{"capacitor": "A film of polar (Pca2₁) Hf₀.₅Zr₀.₅O₂ (001), 8 cation planes thick, at the polar bulk's lattice, between N-ended TiN(111) electrodes, with 1 O removed for each outermost cation at the top face", "model": "It's a periodic stack at 0 K, which starts as one domain with abrupt, coherent interfaces, though the search may move their outermost anions. One slab of the electrode joins the film's top to the next image's bottom, which shorts the capacitor. The cell's area is 79.2 Å², each plane has 6 of the film's cations, and the electrodes are strained onto it. The alloy is one ordered arrangement, with the same composition in every layer, so its gap can differ from a random alloy's. Unless a change is named, the film starts stoichiometric, with each face ending in half of a plane of O, one for each outermost cation. Polarisation is counted from the cubic fluorite's, with every O kept between its two planes of cations.", "method": "Plane-wave PAW DFT in VASP 6.6.1 at 520 eV, with 2 irreducible k-points, Gaussian smearing of 0.15 eV and no spin. For each face the learned potential PET-MAD proposed structures, from a basin-hopping search of the registry and the outermost atoms' places, at one orientation of the electrode. Where it found several low ones, they were ranked by three DFT steps each, in a film of 6 cation planes whose middle was held as in the bulk. The whole stack's atoms and its third cell vector were then relaxed in r²SCAN+rVV10, with PET-MAD proposing the steps. Every other method is a single point on that structure. A barrier is the distance from the Fermi level to the film's band edge, extrapolated to its outermost cations along the straight line of the electrostatic potential at its middle's atoms, whose slope is the field. In a polar (001) fluorite that line is fitted with a tail from each face, which falls to 31% a plane, so its field is the one that the middle would have without the faces' distortions. r²SCAN+rVV10's edges are those of a crystal that repeats the film's middle, on a Γ-centred mesh and without spin–orbit coupling. Each other method's edges are those, moved by its difference from r²SCAN+rVV10 in the bulk. r²SCAN+rVV10, PBEsol, LDA and RPBE, whose gaps are too small, are each self-consistent in the whole stack, as is TASK, whose gap is wider. The values with HSE06's edges keep r²SCAN+rVV10's potential and Fermi level in the stack. The polarisation is the Berry phase of the crystal that repeats the middle, and the displacement field adds the electrons' response to the film's field, by PBEsol's optical permittivity. A layer's offset is null where it lacks a fifth or more of the bulk's anions. A contact is a pair within 1.2 times the sum of its covalent radii, and isn't a bond where anions lie between two metals.", "known_errors": "These ideal interfaces miss our marks against measured ones, which are rough, oxidised and full of defects. Our 52 barriers with HSE06's edges are a mean of 0.6 eV (28%) off, counting three that we couldn't calculate as wholly wrong, and their changes between electrodes 0.47 eV (94%), with 71% of signs right. In GaN the Fermi level always came out too near the valence band, by up to 1.2 eV. In our own tests, HSE06 in the whole stack differed from its edges alone by a mean of 0.15 eV, and by up to 0.7 (25%). An electrode twice as thick moved two stacks' barriers by up to 0.07 eV (3%), and Quantum ESPRESSO matched VASP's PBEsol barriers to a mean of 0.01 eV (under 1%). The barriers' changes on switching also miss our mark. Eight are a mean of 0.7 eV (130%) from measured ones, which is worse than guessing no change. SrRuO₃'s screening length on BaTiO₃ is 2.1 and 3.4 times two measured ones. An electrode twice as thick moved two stacks' changes by 0.05 eV (14 and 10%). The four built-in voltages that we checked against measurements were a mean of 1.3 V (about 190%) off, and two had the wrong sign. These energies have no measured values to be checked against. Faces of nearly the same energy can have very different barriers, and the search can miss a lower one. Between HfO₂, Hf₀.₅Zr₀.₅O₂ and ZrO₂ on one electrode, beyond the usual shift between those films, 30% of the barriers differed by over 0.25 eV (14% of their mean), and the worst by 2.5 eV, which can reverse the change on switching. So such a difference may come from the face that was found, and not from the film or electrode.", "numerical_checks": {"polarised_upwards": "The relaxation took 9 DFT points, and left a largest force of 0.024 eV/Å. With the faces' tails fitted, r²SCAN+rVV10's voltage across the film, as the top's barrier less the bottom's, is -0.89 V, where a plain line gives -0.85. A single point with spin ended with no moment over 0.05 µB. A finer k-mesh moves PBEsol's barriers by up to 0.018 eV (0.5% of its gap), and the voltage across the film from -0.787 to -0.762 V (by 3%).", "polarised_downwards": "The relaxation took 6 DFT points, and left a largest force of 0.021 eV/Å. With the faces' tails fitted, r²SCAN+rVV10's voltage across the film, as the top's barrier less the bottom's, is -2.15 V, where a plain line gives -1.56. A single point with spin ended with no moment over 0.05 µB. A finer k-mesh moves PBEsol's barriers by up to 0.031 eV (0.8% of its gap), and the voltage across the film from -1.956 to -1.984 V (by 1%)."}, "doubts": ["Some of these results are doubtful; see the notes after them."], "the_film's_bulk": {"lattice": "stress-free", "atoms_in_its_cell": 12, "that_cell's_r²SCAN+rVV10_edges_A": [5.245, 5.035, 5.057], "angles_deg": [90.0, 90.0, 90.0], "gaps_eV": {"r²SCAN+rVV10": 4.59, "PBEsol": 4.03, "LDA": 3.97, "RPBE": 4.14, "TASK": 5.33, "HSE06": 5.75}, "the_polar_phase's_r²SCAN+rVV10_polarisation_across_the_film_uC_per_cm2": 54.7, "its_PBEsol_optical_permittivity": 5.22}, "the_electrodes": {"crystal": "rock-salt TiN", "face": "N-ended TiN(111)", "r²SCAN+rVV10_bulk_a_b_c_A": [4.222, 4.222, 4.222], "principal_strains_to_fit_the_film_percent": [1.4, 1.2], "atomic_planes": 11, "atoms_in_its_first_plane": {"N": 10}}, "on_switching": {"about": "Each polarity has its own lowest interfaces, so these include any change in their bonding or registry, which a real electrode may not follow. The effective screening length is ε₀ times the barrier's change over the displacement field's, and is negative where that bonding outweighs the imperfect screening.", "the_bottom_electrode": {"electron_barrier_with_the_polarisation_pointing_away_less_towards_it_eV": {"r²SCAN+rVV10": -2.95, "PBEsol": -2.7, "LDA": -2.73, "RPBE": -2.81, "TASK": -3.2, "the_methods_agree_in_sign": "yes", "PBEsol_on_a_finer_k-mesh": -2.75}, "r²SCAN+rVV10_effective_screening_length_A": -0.215}, "the_top_electrode": {"electron_barrier_with_the_polarisation_pointing_away_less_towards_it_eV": {"r²SCAN+rVV10": 1.69, "PBEsol": 1.53, "LDA": 1.51, "RPBE": 1.54, "TASK": 1.89, "the_methods_agree_in_sign": "yes", "PBEsol_on_a_finer_k-mesh": 1.53}, "r²SCAN+rVV10_effective_screening_length_A": 0.123}, "built-in_voltage_as_the_top's_electron_barrier_less_the_bottom's_interpolated_to_no_displacement_field_V": {"r²SCAN+rVV10": -1.33, "PBEsol": -1.2, "LDA": -1.19, "RPBE": -1.19, "TASK": -1.44, "the_methods_agree_in_sign": "yes"}, "mean_of_the_two_electron_barriers_upwards_less_downwards_eV": {"r²SCAN+rVV10": -2.32, "PBEsol": -2.11, "LDA": -2.12, "RPBE": -2.17, "TASK": -2.54, "the_methods_agree_in_sign": "yes"}, "energy_polarised_upwards_less_downwards_J_per_m2": {"r²SCAN+rVV10": 1.72, "PBEsol": 1.57, "LDA": 1.87, "RPBE": 0.65, "the_methods_agree_in_sign": "yes", "PBEsol_on_a_finer_k-mesh": 1.58}, "r²SCAN+rVV10_voltage_on_the_top_electrode_that_would_make_both_equally_stable_to_first_order_V": -1.41}, "what_the_change_does": {"about": "These are against the same capacitor with no change. The changed face was searched afresh, so they include any change in its reconstruction or registry, which can outweigh a small change's own effect. The O goes to O₂ at 0 K, with no zero-point energy or correction of the molecule's binding.", "without_the_change": "It stays polar, with 126% of the bulk's polarisation across its middle.", "polarised_upwards": {"outcome": "It stays polar, with 82% of the bulk's polarisation across its middle.", "shift_of_the_top's_electron_barrier_eV": {"r²SCAN+rVV10": -3.7, "PBEsol": -3.36, "LDA": -3.35, "RPBE": -3.41, "TASK": -4.03, "the_methods_agree_in_sign": "yes"}, "energy_of_the_change_eV_for_each_atom_removed": {"r²SCAN+rVV10": 3.03, "PBEsol": 2.45, "LDA": 2.82, "RPBE": 2.05, "the_methods_agree_in_sign": "yes", "PBEsol_on_a_finer_k-mesh": 2.43}}, "polarised_downwards": {"outcome": "It stays polar, with 134% of the bulk's polarisation across its middle.", "shift_of_the_top's_electron_barrier_eV": {"r²SCAN+rVV10": -0.49, "PBEsol": -0.39, "LDA": -0.4, "RPBE": -0.4, "TASK": -0.55, "the_methods_agree_in_sign": "yes"}, "energy_of_the_change_eV_for_each_atom_removed": {"r²SCAN+rVV10": 1.62, "PBEsol": 1.16, "LDA": 1.28, "RPBE": 1.51, "the_methods_agree_in_sign": "yes", "PBEsol_on_a_finer_k-mesh": 1.12}}}, "polarised_upwards": {"outcome": "It stays polar, with 82% of the bulk's polarisation across its middle.", "between_the_outermost_cation_planes_A": 17.7, "barriers_at_the_bottom_and_top_eV": {"HSE06's edges on r²SCAN+rVV10's line-up": {"for_electrons": [1.87, 0.98], "for_holes": [3.85, 4.74]}, "r²SCAN+rVV10": {"for_electrons": [1.45, 0.56], "for_holes": [3.11, 4.0]}, "PBEsol": {"for_electrons": [1.28, 0.5], "for_holes": [2.71, 3.5]}, "LDA": {"for_electrons": [1.22, 0.47], "for_holes": [2.72, 3.48]}, "RPBE": {"for_electrons": [1.27, 0.52], "for_holes": [2.84, 3.59]}, "TASK": {"for_electrons": [1.72, 0.74], "for_holes": [3.57, 4.55]}, "PBEsol_on_a_finer_k-mesh": {"for_electrons": [1.26, 0.5], "for_holes": [2.73, 3.49]}}, "upward_field_in_the_film_MV_per_cm": {"r²SCAN+rVV10": -5.0, "PBEsol": -4.4, "LDA": -4.3, "RPBE": -4.2, "TASK": -5.5}, "r²SCAN+rVV10_in_the_middle": {"upward_polarisation_of_its_structure_at_no_field_uC_per_cm2": 45.1, "upward_displacement_field_uC_per_cm2": 42.8, "strain_across_the_film_percent": 0.4}, "r²SCAN+rVV10_cation_planes_from_the_bottom": {"height_A": [0.0, 2.54, 5.08, 7.62, 10.15, 12.69, 15.25, 17.7], "cations'_offset_above_their_layer's_anions_A": [null, 0.24, 0.25, 0.24, 0.24, 0.24, 0.22, null], "that_offset_in_the_bulk_A": [0.29, 0.29, 0.29, 0.29, 0.29, 0.29, 0.29, 0.29], "states_at_the_Fermi_level_per_eV_and_cation": [0.00068, 5.2e-05, 4e-06, 7.7e-06, 9.6e-05, 0.00099, 0.011, 0.11], "nearest_phase_of_each_pair_of_neighbouring_layers": ["polar upwards", "polar upwards", "polar upwards", "polar upwards", "polar upwards", "polar upwards", "polar upwards, but distorted"], "cations'_mean_Bader_charge_e": [2.61, 2.67, 2.67, 2.67, 2.67, 2.67, 2.66, 2.41]}, "r²SCAN+rVV10_interfaces": {"bottom": {"outermost_cations_to_the_electrode's_first_plane_A": 3.54, "that_plane's_buckling_A": 0.25, "outermost_non-metals'_heights_beyond_those_cations_A": {"O": [1.12, 1.15, 1.15, 1.21, 1.23, 1.24]}, "contacts_from_the_film_to_the_electrode": [{"pair": "O–Ti", "per_nm2": 8.8, "shortest_and_mean_A": [1.94, 2.19]}, {"pair": "Hf–Ti", "per_nm2": 5.0, "shortest_and_mean_A": [3.23, 3.51]}, {"pair": "Zr–Ti", "per_nm2": 3.8, "shortest_and_mean_A": [3.28, 3.49]}], "Bader_charge_of_the_electrode's_nearer_half_e_per_nm2": 1.63, "outermost_non-metals'_mean_Bader_charges_e": {"O": -1.28}, "search": "PET-MAD relaxed 192 structures, and DFT tried 4. In J/m² over the chosen one they had 0.00, 0.02, 0.00, 0.10 in r²SCAN+rVV10, roughly, and 0.00, 0.04, 0.07, 0.11 on PET-MAD."}, "top": {"outermost_cations_to_the_electrode's_first_plane_A": 1.35, "that_plane's_buckling_A": 0.24, "contacts_from_the_film_to_the_electrode": [{"pair": "Zr–N", "per_nm2": 11.4, "shortest_and_mean_A": [2.05, 2.2]}, {"pair": "Hf–N", "per_nm2": 11.4, "shortest_and_mean_A": [2.05, 2.2]}, {"pair": "Zr–Ti", "per_nm2": 12.6, "shortest_and_mean_A": [2.78, 3.25]}, {"pair": "Hf–Ti", "per_nm2": 12.6, "shortest_and_mean_A": [2.81, 3.26]}], "the_film_is_reconstructed_here": "Its atoms under the outermost cations lie up to 0.6 Å from the bulk's sites.", "Bader_charge_of_the_electrode's_nearer_half_e_per_nm2": -9.48, "search": "Of 192 structures relaxed on PET-MAD, no other was distinct and low enough to try in DFT."}}, "r²SCAN+rVV10_structure": {"formula": "O90Hf24Zr24N60Ti50", "cell_A": [[5.245, 0.0, 0.0], [0.005, 15.105, 0.0], [-1.004, -0.033, 34.5]], "only_these_atoms_are_printed": "those from 0.7 Å inside the outermost cations' planes to 3.7 Å outside", "atoms_x_y_z_A": "N 2.84 10.17 -3.67; N 2.88 4.03 -3.66; N 0.21 8.61 -3.60; N 0.28 2.43 -3.58; N 2.82 7.06 -3.57; N 2.92 13.17 -3.55; N 0.29 14.61 -3.49; N 0.29 11.60 -3.48; N 2.93 1.10 -3.42; N 0.23 5.58 -3.42; Ti 4.64 3.95 -2.94; Ti 2.09 14.63 -2.79; Ti 4.65 13.07 -2.71; O 3.87 11.84 -1.24; O 3.50 14.40 -1.23; O 0.94 13.79 -1.21; O 1.20 3.84 -1.15; O 3.90 3.89 -1.15; O 3.54 8.92 -1.12; Hf 4.60 10.34 -0.16; Zr 2.48 12.82 -0.08; Zr 2.53 2.85 -0.03; Hf 5.04 15.02 0.06; Hf 0.02 4.84 0.10; Zr 2.68 7.71 0.12; O 0.83 6.67 0.55; O 0.76 1.62 0.67; O 0.76 11.66 0.69; Hf 4.92 2.38 17.58; Zr 2.26 10.17 17.61; Hf 0.01 7.36 17.70; Zr 2.63 5.21 17.73; Zr 2.84 14.78 17.78; Hf 0.22 12.90 17.78; N 0.96 5.63 18.95; N 3.60 6.96 18.96; N 1.07 14.52 18.98; N 3.71 13.15 18.98; N 3.70 1.10 19.02; N 1.07 11.50 19.04; N 0.97 8.59 19.08; N 3.61 3.98 19.09; N 0.94 2.51 19.19; N 3.56 10.07 19.19; Ti 4.56 5.51 20.18; Ti 1.93 7.07 20.18; Ti 1.84 1.04 20.21; Ti 4.46 11.55 20.22; Ti 4.64 14.61 20.25; Ti 1.79 4.01 20.25; Ti 4.42 8.58 20.25; Ti 2.01 13.07 20.25; Ti 4.40 2.55 20.33; Ti 1.79 10.04 20.35"}}, "polarised_downwards": {"outcome": "It stays polar, with 134% of the bulk's polarisation across its middle.", "between_the_outermost_cation_planes_A": 17.3, "barriers_at_the_bottom_and_top_eV": {"HSE06's edges on r²SCAN+rVV10's line-up": {"for_electrons": [4.82, 2.67], "for_holes": [1.04, 3.18]}, "r²SCAN+rVV10": {"for_electrons": [4.4, 2.25], "for_holes": [0.3, 2.45]}, "PBEsol": {"for_electrons": [3.98, 2.03], "for_holes": [0.15, 2.11]}, "LDA": {"for_electrons": [3.96, 1.98], "for_holes": [0.12, 2.1]}, "RPBE": {"for_electrons": [4.08, 2.06], "for_holes": [0.17, 2.18]}, "TASK": {"for_electrons": [4.92, 2.63], "for_holes": [0.51, 2.8]}, "PBEsol_on_a_finer_k-mesh": {"for_electrons": [4.01, 2.03], "for_holes": [0.12, 2.1]}}, "upward_field_in_the_film_MV_per_cm": {"r²SCAN+rVV10": -12.4, "PBEsol": -11.3, "LDA": -11.4, "RPBE": -11.6, "TASK": -13.2}, "r²SCAN+rVV10_in_the_middle": {"upward_polarisation_of_its_structure_at_no_field_uC_per_cm2": -73.1, "upward_displacement_field_uC_per_cm2": -78.9, "strain_across_the_film_percent": -1.0}, "r²SCAN+rVV10_cation_planes_from_the_bottom": {"height_A": [0.0, 2.32, 4.76, 7.25, 9.76, 12.28, 14.79, 17.3], "cations'_offset_above_their_layer's_anions_A": [null, -0.41, -0.4, -0.38, -0.38, -0.37, -0.36, null], "that_offset_in_the_bulk_A": [-0.29, -0.29, -0.29, -0.29, -0.29, -0.29, -0.29, -0.29], "states_at_the_Fermi_level_per_eV_and_cation": [0.008, 0.00056, 6.3e-05, 6.6e-06, 8.9e-06, 0.00012, 0.0022, 0.034], "nearest_phase_of_each_pair_of_neighbouring_layers": ["polar downwards, but distorted", "polar downwards, but distorted", "polar downwards", "polar downwards", "polar downwards", "polar downwards", "polar downwards"], "cations'_mean_Bader_charge_e": [2.59, 2.67, 2.67, 2.67, 2.66, 2.66, 2.66, 2.56]}, "r²SCAN+rVV10_interfaces": {"bottom": {"outermost_cations_to_the_electrode's_first_plane_A": 2.1, "that_plane's_buckling_A": 0.14, "outermost_non-metals'_heights_beyond_those_cations_A": {"O": [-0.17, -0.16, -0.15, -0.15, -0.08, 0.48]}, "contacts_from_the_film_to_the_electrode": [{"pair": "O–Ti", "per_nm2": 1.3, "shortest_and_mean_A": [2.01, 2.01]}, {"pair": "Hf–N", "per_nm2": 6.3, "shortest_and_mean_A": [2.25, 2.53]}, {"pair": "Zr–N", "per_nm2": 7.6, "shortest_and_mean_A": [2.27, 2.55]}, {"pair": "Zr–Ti", "per_nm2": 11.4, "shortest_and_mean_A": [3.11, 3.48]}, {"pair": "Hf–Ti", "per_nm2": 11.4, "shortest_and_mean_A": [3.2, 3.52]}], "the_film_is_reconstructed_here": "Its atoms under the outermost cations lie up to 0.7 Å from the bulk's sites.", "Bader_charge_of_the_electrode's_nearer_half_e_per_nm2": -3.62, "outermost_non-metals'_mean_Bader_charges_e": {"O": -1.26}, "search": "PET-MAD relaxed 192 structures, and DFT tried 4. In J/m² over the chosen one they had 0.00, 0.02, 0.03, 0.18 in r²SCAN+rVV10, roughly, and 0.00, 0.01, 0.03, 0.10 on PET-MAD."}, "top": {"outermost_cations_to_the_electrode's_first_plane_A": 1.75, "that_plane's_buckling_A": 0.19, "contacts_from_the_film_to_the_electrode": [{"pair": "Hf–N", "per_nm2": 8.8, "shortest_and_mean_A": [2.12, 2.35]}, {"pair": "Zr–N", "per_nm2": 8.8, "shortest_and_mean_A": [2.13, 2.36]}, {"pair": "Zr–Ti", "per_nm2": 13.9, "shortest_and_mean_A": [3.05, 3.47]}, {"pair": "Hf–Ti", "per_nm2": 13.9, "shortest_and_mean_A": [3.05, 3.47]}], "Bader_charge_of_the_electrode's_nearer_half_e_per_nm2": -6.53, "search": "Of 192 structures relaxed on PET-MAD, no other was distinct and low enough to try in DFT."}}, "r²SCAN+rVV10_structure": {"formula": "Hf24Zr24O90N60Ti50", "cell_A": [[5.245, 0.0, 0.0], [0.005, 15.105, 0.0], [-2.431, -7.203, 32.958]], "only_these_atoms_are_printed": "those from 0.7 Å inside the outermost cations' planes to 3.7 Å outside", "atoms_x_y_z_A": "Ti 3.60 5.72 -3.08; Ti 1.01 7.24 -3.06; Ti 3.49 2.69 -3.05; Ti 0.94 1.17 -3.04; Ti 3.65 14.77 -3.01; Ti 1.02 13.24 -3.01; Ti 0.91 10.24 -3.01; Ti 3.57 11.75 -3.00; Ti 3.59 8.73 -2.98; Ti 0.86 4.25 -2.48; N 1.85 8.78 -2.16; N 1.76 2.59 -2.16; N 1.92 14.76 -2.15; N 4.53 13.21 -2.13; N 4.22 4.20 -2.13; N 4.38 10.26 -2.10; N 4.55 7.23 -2.09; N 1.81 11.69 -2.05; N 1.92 5.83 -2.05; N 4.44 1.19 -2.02; O 0.72 4.21 -0.48; Zr 2.45 10.06 -0.09; Hf 5.05 2.44 -0.07; Zr 2.57 5.00 0.01; Zr 2.44 15.08 0.03; Hf 5.05 12.64 0.05; Hf 5.09 7.60 0.06; O 3.19 3.12 0.08; O 3.13 13.26 0.15; O 0.58 9.40 0.15; O 0.54 14.45 0.16; O 3.19 8.24 0.17; O 4.53 13.55 16.62; O 1.89 9.17 16.63; Zr 2.78 2.50 17.26; Zr 2.81 12.64 17.27; Hf 0.18 10.08 17.27; Hf 0.16 5.12 17.27; Zr 2.87 7.54 17.37; Hf 0.23 0.07 17.38; N 3.84 6.08 18.94; N 1.19 1.48 18.95; N 3.88 0.01 19.02; N 1.26 7.56 19.03; N 3.81 9.06 19.03; N 1.18 13.63 19.04; N 1.12 10.59 19.10; N 3.75 12.09 19.11; N 1.09 4.56 19.13; N 3.71 3.01 19.14; Ti 2.13 0.00 20.00; Ti 4.76 7.56 20.01; Ti 4.71 13.58 20.03; Ti 2.07 9.09 20.04; Ti 2.05 6.00 20.06; Ti 4.67 1.56 20.08; Ti 1.97 3.03 20.15; Ti 4.60 4.52 20.16; Ti 4.61 10.59 20.17; Ti 1.99 12.07 20.18"}}, "notes_on_the_results": {"doubts": ["With the film polarised upwards, the bottom electrode's plane 2, counted from the film, rearranged, with atoms 0.7 Å (rms) from its crystal's sites.", "In the capacitor that it's compared with, the bottom electrode's plane 2, counted from the film, rearranged, with atoms 0.8 Å (rms) from its crystal's sites."]}, "run_times": ["r²SCAN+rVV10 relaxation of the film's bulk crystal in VASP (12 atoms): 974 s on 32 vCPUs (AMD EPYC).", "r²SCAN+rVV10, PBEsol, LDA, RPBE, TASK band edges of the film's bulk crystal in VASP (12 atoms): 110 s on 32 vCPUs (AMD EPYC).", "HSE06 band edges of the film's bulk crystal in VASP (12 atoms): 2,856 s on 32 vCPUs (AMD EPYC).", "r²SCAN+rVV10 Berry phases and PBEsol optical permittivity of the film's bulk crystal in VASP (12 atoms): 1,084 s on 32 vCPUs (AMD EPYC).", "r²SCAN+rVV10 relaxation of an electrode's bulk crystal in VASP (8 atoms): 752 s on 16 vCPUs (AMD EPYC).", "r²SCAN+rVV10 relaxation and single points of a molecule in VASP (2 atoms): 313 s on 16 vCPUs (AMD EPYC).", "search for an interface's structure with the learned potential PET-MAD, 4 runs (176 to 182 atoms): 852 to 1,225 s each on 32 vCPUs (AMD EPYC, Intel Xeon).", "first relaxation of a capacitor with the learned potential PET-MAD, 10 runs (218 to 254 atoms): 18 to 29 s each on 8 vCPUs (AMD EPYC, Intel Xeon).", "r²SCAN+rVV10 relaxation of a capacitor in VASP, with steps from PET-MAD, 10 runs (218 to 254 atoms): 4,741 to 14,525 s each on 32 vCPUs (AMD EPYC, Intel Xeon).", "r²SCAN+rVV10 single point of a capacitor in VASP, with Bader charges by critic2, 3 runs (248 to 254 atoms): 3,467 to 11,858 s each on 32 vCPUs (AMD EPYC).", "PBEsol, LDA, RPBE single points of a capacitor in VASP, 3 runs (248 to 254 atoms): 4,201 to 8,787 s each on 32 vCPUs (AMD EPYC).", "PBEsol single point of a capacitor in VASP, 3 runs (248 to 254 atoms): 2,959 to 5,926 s each on 32 vCPUs (AMD EPYC, Intel Xeon).", "r²SCAN+rVV10 single point of a capacitor with spin in VASP, 3 runs (248 to 254 atoms): 7,460 to 20,366 s each on 32 vCPUs (AMD EPYC).", "TASK single point of a capacitor in VASP, 3 runs (248 to 254 atoms): 3,620 to 5,619 s each on 32 vCPUs (AMD EPYC, Intel Xeon).", "r²SCAN+rVV10 band edges and Berry phase of a crystal that repeats the film's middle in VASP, 3 runs (12 atoms): 86 to 96 s each on 32 vCPUs (AMD EPYC)."]}